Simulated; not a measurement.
{"formula": "Y2Si2O7", "space_group": "P2_1/m", "property": "infrared spectrum", "method": {"name": "r²SCAN, from the harmonic vibrations at Γ and the Born charges", "program": "dft", "known_error": "In our tests of r²SCAN on 200 measured infrared and Raman lines of 41 crystals, half of the frequencies were within 1.6% and nine in ten within 7%, soft ones worst, but no intensity was compared with a measurement."}, "notes": ["By symmetry, the optical modes are 19Ag + 14Bg, seen in Raman spectra alone; and 13Au + 17Bu, seen in infrared spectra alone.", "The lines are at their harmonic, transverse frequencies. Stability away from Γ wasn't calculated. Only some are described one by one, mostly the strongest. Intensities are areas, averaged over directions and for a mole of the formula as it's written. A relative one has the largest as 100, and is null where symmetry forbids the line. Brackets give the direction of the field that is absorbed. Only the main shares of the kinetic energy are given. A line with no motion named may still stretch bonds.", "The remaining notes are on the crystal's structure and ground state.", "A real form can lie above another if it is made at high pressure or temperature. DFT can also misrank two forms, as r²SCAN puts rutile above anatase, and hcp Co above bcc.", "The gap in r²SCAN is typically 20 to 30% too narrow, by our tests."], "caution": "Some of these results are doubtful; see the notes after them.", "values": {"infrared_active_lines": 30, "strongest_line_cm-1": 956, "its_intensity_km_per_mol": 1340, "total_intensity_km_per_mol": 8731, "highest_polar_longitudinal_frequency_cm-1": 1106, "lines": [{"frequency_cm-1": 108, "symmetry": "Bg", "relative_intensity": null, "raman_active": true, "kinetic_energy": "Y 86%"}, {"frequency_cm-1": 206, "symmetry": "Bu (⊥ b)", "relative_intensity": 34, "raman_active": false, "kinetic_energy": "Y 42%, O 41%, Si 17%"}, {"frequency_cm-1": 270, "symmetry": "Bu (⊥ b)", "relative_intensity": 30, "raman_active": false, "kinetic_energy": "Y 60%, O 36%"}, {"frequency_cm-1": 284, "symmetry": "Au (∥ b)", "relative_intensity": 37, "raman_active": false, "kinetic_energy": "O 67%, Y 26%", "motion": "stretches Y–O"}, {"frequency_cm-1": 474, "symmetry": "Bu (⊥ b)", "relative_intensity": 47, "raman_active": false, "kinetic_energy": "O 57%, Si 43%", "motion": "bends Si₂O₇ groups"}, {"frequency_cm-1": 845, "symmetry": "Bu (⊥ b)", "relative_intensity": 64, "raman_active": false, "kinetic_energy": "O 87%", "motion": "stretches Si–O"}, {"frequency_cm-1": 956, "symmetry": "Au (∥ b)", "relative_intensity": 100, "raman_active": false, "kinetic_energy": "O 60%, Si 40%", "motion": "stretches Si–O antisymmetrically"}, {"frequency_cm-1": 965, "symmetry": "Bu (⊥ b)", "relative_intensity": 58, "raman_active": false, "kinetic_energy": "O 61%, Si 39%", "motion": "stretches Si–O antisymmetrically"}, {"frequency_cm-1": 986, "symmetry": "Bu (⊥ b)", "relative_intensity": 86, "raman_active": false, "kinetic_energy": "O 72%, Si 28%", "motion": "stretches Si–O antisymmetrically"}, {"frequency_cm-1": 1051, "symmetry": "Bg", "relative_intensity": null, "raman_active": true, "kinetic_energy": "O 57%, Si 43%", "motion": "stretches Si–O antisymmetrically"}], "all_absorbing_lines_cm-1": [111, 149, 181, 196, 199, 206, 232, 242, 248, 270, 278, 284, 324, 364, 392, 421, 431, 437, 474, 510, 524, 576, 638, 845, 917, 956, 961, 965, 986, 1028], "their_relative_intensities": [0, 0, 6, 3, 13, 34, 3, 4, 28, 30, 1, 37, 3, 0, 0, 20, 11, 16, 47, 6, 11, 20, 4, 64, 7, 100, 17, 58, 86, 21]}, "structure": {"cell": {"a": 5.038, "b": 8.074, "c": 7.342, "beta": 108.82}, "sites": [["Y", "4f", 0.2296, 0.008, 0.2521], ["Si", "2e", 0.1532, 0.25, 0.5731], ["Si", "2e", 0.7131, 0.25, 0.1325], ["O", "2e", 0.428, 0.25, 0.1856], ["O", "2e", 0.9287, 0.25, 0.6871], ["O", "2e", 0.9897, 0.25, 0.3354], ["O", "4f", 0.2173, 0.5847, 0.9664], ["O", "4f", 0.3304, 0.0805, 0.5934]], "relaxed_in": "r²SCAN", "starting_structure": "a calculated one from the Materials Project"}, "ground_state": {"method": "r²SCAN", "program": "dft", "energy_above_hull_meV_per_atom": 6, "magnetic_order": "none"}, "notes_on_the_results": {"notes": ["The second strongest line, at 986 cm⁻¹, is 86% as strong as the strongest, so a small error could make them change places.", "The Born charges, as means over directions and each element's atoms, are 3.80 for Y, 3.22 for Si and −2.00 for O.", "The remaining notes are on the crystal's structure and ground state.", "The crystal lies 6 meV per atom above another structure of this formula, a measured one (COD 2013549) in space group C2/m."]}, "run_times": {"this_property": ["r²SCAN DFPT Γ-point phonons, permittivity and Born charges with their ground state (22 atoms, 36 k-points, 96-point k-mesh for the field's response in a reduced basis): 7.4 min on 16 vCPUs (Intel Xeon)."]}}